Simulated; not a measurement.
{"formula": "RbPHS3", "space_group": "C2/m", "property": "refractive index and optical absorption", "method": {"name": "r²SCAN by independent particles, moved to HSE06's gap, without excitons, local fields, phonons or spin–orbit coupling", "program": "dft", "known_error": "In our tests on 54 crystals with direct gaps over 1.2 eV, it missed the refractive index measured below the gap by 3% on average, while Abbe numbers were about a quarter too high, and absorption near the edge was often only half the measured."}, "notes": ["Local fields, which are strong in a molecule or a molecular ion, would lower the index most along its bonds, and can halve the birefringence.", "The onsets share the error of HSE06's gap. In our tests on 150 semiconductors to which it gave 1 to 4 eV, HSE06 missed the measured gap by 0.3 eV on average, and was up to about 1 eV too narrow in ionic ones.", "The remaining notes are on the crystal's structure and ground state.", "The gap in r²SCAN is typically 20 to 30% too narrow, by our tests."], "values": {"refractive_index_at_long_wavelengths": 2.07, "electronic_permittivity": 4.29, "refractive_index_at_589_nm": 2.15, "refractive_index_at_589_nm_by_polarisation": {"along b": 2.06, "at 7° from a": 2.11, "nearly perpendicular to the ab plane": 2.27}, "birefringence_at_long_wavelengths": 0.175, "birefringence_at_589_nm": 0.21, "abbe_number": 19, "onset_of_direct_absorption_at_1_per_μm_eV": 4.03, "onset_above_band_gap_eV": 0.67, "onset_of_direct_absorption_at_10_per_μm_eV": 4.37, "direct_absorption_at_589_nm_per_μm": 0, "efficiency_of_an_ideal_solar_cell_0.5_μm_thick_by_direct_absorption_percent": 0.1}, "structure": {"cell": {"a": 12.401, "b": 7.127, "c": 6.65, "beta": 103.97}, "sites": [["Rb", "4i", 0.1966, 0, 0.6951], ["P", "4i", 0.4721, 0, 0.3249], ["H", "4g", 0, 0.2741, 0], ["S", "4i", 0.3077, 0, 0.2341], ["S", "8j", 0.0476, 0.2618, 0.2523]], "relaxed_in": "r²SCAN", "starting_structure": "a calculated one from the Alexandria database"}, "ground_state": {"method": "r²SCAN", "program": "dft", "energy_above_hull_meV_per_atom": 0, "magnetic_order": "none"}, "notes_on_the_results": {"notes": ["Every transition is moved up by 0.74 eV, which makes the least direct gap 3.43 eV, as in HSE06. The band gap in HSE06 is 3.36 eV, and without phonons nothing is absorbed between the two.", "The transition across r²SCAN's least direct gap, at Γ, is forbidden or nearly so: its Kane energy 2|p|²/m is under 0.01 eV. The first transition at that point whose mean Kane energy is 1 eV or more lies 1.05 eV higher.", "Direct absorption that is under 1 per μm, but can still matter in a thick piece, begins at the least direct gap of 3.43 eV.", "Some polarisation reaches 1 per μm at 3.98 eV, and at 4.17 eV all of them do, a spread of 0.19 eV. The first polarisation lies at 4° from a and the last at 49° from a, 53° apart.", "Up to 10 eV, the mean ε₂, smoothed by 0.1 eV, has peaks of 6.2 at 5.3 eV, 5.3 at 7.3 eV and 6.4 at 8.5 eV."]}, "run_times": {"this_property": ["HSE06 single point with band energies (12 atoms, 48 k-points, bands at 4 k-points): 20 s on 16 vCPUs (Intel Xeon).", "r²SCAN single point with independent-particle optics (12 atoms, 72 k-points, 36-point k-mesh for the optics, 86 bands, k·p interpolation between the k-points): 72 s on 4 vCPUs (Intel Xeon).", "r²SCAN single point with independent-particle optics (12 atoms, 72 k-points, 1 k-point for the optics, 24 empty bands): 28 s on 4 vCPUs (Intel Xeon).", "Together these used 12 vCPU-minutes."]}}